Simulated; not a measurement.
{"formula": "ZrMnAu6", "space_group": "C2/m", "property": "magnetic moments under pressure", "method": {"name": "r²SCAN, from cells of slightly less and more volume with the shape and atoms relaxed, at 0 K", "program": "dft", "known_error": "In our tests of r²SCAN on three strongly magnetic metals, the net moment's fall with pressure was within 12% of the measured one in two of them, but three times too small in YFe₂, and in 29 crystals whose d ln m/d ln V was 1 or more, another meta-GGA found no magnetic order in half, and typically differed by a factor of two in the rest."}, "notes": ["The values leave out spin–orbit coupling.", "The remaining notes are on the crystal's structure and ground state.", "r²SCAN can give a metal moments that are too large, or that the real one lacks, and can choose the wrong order."], "values": {"log_moment_slope_with_log_volume": 0.18, "hydrostatic_bulk_modulus_GPa": 147}, "structure": {"cell": {"a": 9.07, "b": 4.198, "c": 8.406, "beta": 117.9}, "sites": [["Zr", "2a", 0, 0, 0], ["Mn", "2c", 0, 0, 0.5], ["Au", "4i", 0.2478, 0, 0.8708], ["Au", "4i", 0.252, 0, 0.3789], ["Au", "4i", 0.5, 0, 0.2502]], "relaxed_in": "r²SCAN", "starting_structure": "a calculated one from the Alexandria database"}, "ground_state": {"method": "r²SCAN", "program": "dft", "energy_above_hull_meV_per_atom": 47, "magnetic_order": "ferromagnetic"}, "notes_on_the_results": {"notes": ["With 2% less and more volume (steps of 0.02 in ln V), and the shape and atoms relaxed, in the same magnetic order, the pressure changes by +3.10 and −2.78 GPa, which is a bulk modulus of 147 GPa. Each 1% of volume changes a by 0.29%, b by 0.38% and c by 0.38%, and the angles too.", "The integral of the spin density's size, which is 0.62 μB per atom, changes by −0.36% when squeezed and by +0.37% when stretched, so d ln m/d ln V is 0.18. The net moment changes by −0.007 and +0.007 μB per formula unit."]}, "run_times": {"this_property": ["r²SCAN relaxation in a fixed cell, 9 runs (8 atoms, 675 k-points, spin-polarised): from 13 s (1 step) to 65 s (3 steps) on 16 vCPUs, summing to 6.7 min."]}}